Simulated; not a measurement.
{"formula": "Cu2CdSiSe2S2", "space_group": "C2", "property": "point defect", "of": {"defect": "In on Cd's site"}, "method": {"name": "HSE06 supercell at one k-point, with the atoms held where r²SCAN left them after a search in PBEsol, and corrected for its size", "program": "VASP 6.6.1, with our DFT code for the band gap and the permittivities, and pydefect 0.10.1 for the correction"}, "notes": ["Charges from +1 to −1 were calculated, in a supercell of 48 atoms whose images lie 10.3 Å apart. There, at one mean-value k-point, away from Γ, VASP relaxed eleven defect structures with PBEsol, and then, with r²SCAN, the best at each charge that the defect held. A relaxation stops, often at its first step in the second functional, once it is predicted to gain under 4 meV more in the first or 8 meV in the second, and that gain is counted. One that runs out of steps may have up to 50 meV left. The size correction (after Kumagai and Oba) uses a static permittivity of 9.6 to 10.7 by axis.", "Only the nearest neighbours are listed, so longer bonds may be left out.", "The remaining notes are on the crystal's structure and ground state.", "r²SCAN puts Cu's and Ag's filled d levels too high, so such a compound's gap is typically 0.6 to 1.1 eV too narrow, and can close."], "caution": "Some of these results are doubtful; see the notes after them.", "values": {"host_band_gap_eV": 1.86}, "structure": {"cell": {"a": 11.878, "b": 5.59, "c": 5.598, "beta": 117.18}, "sites": [["Cu", "4c", 0.2504, 0, 0.2791], ["Cd", "2a", 0, 0.4972, 0], ["Si", "2b", 0, 0.018, 0.5], ["Se", "4c", 0.1342, 0.7866, 0.8546], ["S", "4c", 0.1269, 0.2277, 0.4059]], "relaxed_in": "r²SCAN", "starting_structure": "a calculated one from the Open Quantum Materials Database"}, "ground_state": {"method": "r²SCAN", "program": "our DFT code", "energy_above_hull_meV_per_atom": 12, "magnetic_order": "none"}, "notes_on_the_results": {"notes": ["VASP then ran HSE06 on four of the defect's structures and on the perfect cell, with the atoms held. Those are the states that were stable in r²SCAN or might become so, and the hybrid hasn't tested any other charge. The valence-band top is the perfect cell's highest level, moved by r²SCAN's step from its k-point to the true top, and the gap of 1.9 eV is HSE06's by our DFT code.", "As the Fermi level rises through the gap, the defect's charge seems to go from +1 to 0, then −1. (+1/0) isn't settled: at a charge of 0, the study in r²SCAN, with self-interaction taken out, traps its electron, and the hybrid binds it less than that study does, and by under 0.6 eV if at all, on a structure from that study. Whatever that state's energy, the charges +1 and −1 cross 1.67 eV above the valence-band top and 0.19 eV below the conduction-band bottom, so the donor level is at least that deep. (0/−1) isn't settled: at a charge of 0, the study in r²SCAN, with self-interaction taken out, traps its electron, and the hybrid binds it less than that study does, and by under 0.6 eV if at all, on a structure from that study. The charge of −1 may not be stable at all, since the state at a charge of 0 may lie lower.", "Counting from the valence-band top, the study from r²SCAN's energies, in the same gap, has (+1/0) at 1.47 eV; (0/−1) unsettled at 1.85 eV. That study's energy at a charge of 0 isn't plain r²SCAN's, whose self-interaction tends to spread a carrier. The trapped electron's energy is taken from its orbital, as calculated in the same structure without that carrier. Not all of that study's levels are settled.", "At a charge of +1, it has 2 S at 2.52 Å and 2 Se at 2.60 Å, where Cd had 2 S at 2.56 Å and 2 Se at 2.65 Å. At a charge of −1, it has 2 S at 2.82 to 2.88 Å and 2 Se at 2.90 to 2.99 Å, where Cd had 2 S at 2.56 Å and 2 Se at 2.65 Å, and lies 0.5 Å off the site.", "With self-interaction taken out, the study in r²SCAN traps an electron 0.40 eV from the conduction-band bottom, at a charge of 0. Methods can differ by half an eV or more on such a carrier, even on one structure.", "These further numbers aren't settled. A state at a charge of 0 isn't counted, since a carrier is bound less than in r²SCAN with its self-interaction taken out. If it is counted, then by HSE06's own states, at +1, 0 and −1, (+1/0) lies 0.24 eV below the conduction-band bottom, and (0/−1) lies 0.15 eV below the conduction-band bottom."], "on_the_method": {"known_error": "Twenty donors' levels were 0.13 eV from measured ones on average, but the eight deeper than 0.1 eV were 0.3 off and the worst 1.2."}}, "run_times": {"this_property": ["Our DFT code, r²SCAN single point (8 atoms, 60 k-points): 9 s on 4 vCPUs (Intel Xeon 6975P-C).", "Our DFT code, HSE06 single point with band energies (8 atoms, 5×5×5 k-mesh, bands at 2 k-points): 2.1 min on 16 vCPUs (AMD EPYC).", "Our DFT code, r²SCAN single point with band energies (8 atoms, 128 k-points, bands at 4 k-points): 16 s on 4 vCPUs (AMD EPYC).", "Our DFT code, r²SCAN DFPT Γ-point phonons, permittivity and Born charges with their ground state (8 atoms, 128 k-points, 363-point k-mesh for the density and further k-points of its own for the field's response): 6.0 min on 4 vCPUs (Intel Xeon 6975P-C).", "pydefect, finite-size charge corrections, 16 runs: 2 to 4 s each on 4 vCPUs, summing to 47 s.", "Its runs, timed or not, include those on the perfect crystal, and the semilocal search for the defect's structures."]}}